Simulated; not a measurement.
{"formula": "MoTe2", "space_group": "P6_3/mmc", "property": "one free layer's structure and bands, and the energy to peel it off the crystal", "method": {"name": "r²SCAN+rVV10, with HSE06 for the gap that is marked so", "program": "dft", "known_error": "In our tests its exfoliation energies lay within the wide scatter of measurements for three crystals and 35% under the one measurement for a fourth, the gaps of 11 monolayers were on average a fifth narrower than tunnelling spectra give on a substrate (which itself narrows them), and the ionisation energies of three dichalcogenides were within 0.15 eV of the usual values on a substrate, so that with the narrow gaps their affinities came out 0.4 to 0.6 eV too large, while wide-gap BN's ionisation energy was 1.5 eV too small. Those tests were all without HSE06."}, "notes": ["The layer's other figures leave out spin–orbit coupling.", "The shortest contact between the crystal's layers is Te–Te.", "The layer was relaxed with about 14 Å of vacuum between its images, keeping its symmetry, and wasn't tested for distortions or unstable vibrations. Its cell is converged to about 0.3% by its stress, with any steps made between relaxations in fixed cells.", "The space group and the ground state are the bulk crystal's, as are the sizes of the errors in the later notes, though their warnings about the method hold for the layer too.", "The remaining notes are on the crystal's structure and ground state.", "Without spin–orbit coupling, a narrow gap in r²SCAN+rVV10 of a compound of Sb, Te, Hg or Tl can be too wide as well as too narrow."], "caution": "Some of these results are doubtful; see the notes after them.", "structure": {"free_layer": {"layer_group_in_its_standard_setting": "p-6m2", "cell": {"a": 3.542, "b": 3.542, "gamma": 120.0}, "columns": ["element", "x", "y", "height_Å"], "atoms": [["Mo", 0.3333, 0.6667, 0.0], ["Te", 0.0, 0.0, -1.793], ["Te", 0.0, 0.0, 1.793]], "relaxed_in": "r²SCAN+rVV10"}, "bulk_crystal": {"cell": {"a": 3.542, "c": 14.18}, "sites": [["Mo", "2c", "1/3", "2/3", 0.25], ["Te", "4f", "1/3", "2/3", 0.6234]], "relaxed_in": "r²SCAN+rVV10", "starting_structure": "a measured one from the Crystallography Open Database"}}, "values": {"exfoliation_energy_meV_per_Å2": 22.8, "exfoliation_energy_meV_per_atom": 83, "layer_band_gap_eV": 1.17, "layer_gap_is_direct": true, "layer_valence_top_at": "K", "layer_conduction_bottom_at": "K", "layer_band_gap_hse06_eV": 1.5, "layer_band_gap_with_spin_orbit_eV": 1.03, "layer_ionisation_energy_eV": 5.08, "layer_electron_affinity_eV": 3.91, "layer_magnetic_order": "none", "layer_thickness_between_outermost_nuclei_Å": 3.59, "layer_strain_when_freed_percent": 0.0, "layer_spacing_in_the_crystal_Å": 7.09, "shortest_contact_between_layers_Å": 4.05}, "ground_state": {"method": "r²SCAN+rVV10", "program": "dft", "energy_above_hull_meV_per_atom": 0, "magnetic_order": "none"}, "notes_on_the_results": {"notes": ["Where the edges lie is less sure than the gap, since other valleys may come close.", "In HSE06, by the DFT code, at the same positions and without spin–orbit coupling, the layer's gap is 1.50 eV, direct or nearly so. The crystal's gap in HSE06 is 1.19 eV.", "In the DFT code's r²SCAN+rVV10, the layer's gap is 1.03 eV with spin–orbit coupling and 1.17 eV without."]}, "run_times": {"this_property": ["r²SCAN+rVV10 single point, 7 runs: from 4 s (3 atoms, 72 k-points, cell with vacuum) to 28 s (6 atoms, 243 k-points) on 4 vCPUs, summing to 94 s.", "r²SCAN+rVV10 single point (6 atoms, 243 k-points): 7 s on 16 vCPUs (AMD EPYC).", "r²SCAN+rVV10 relaxation in a fixed cell, 2 runs (3 atoms, 81 k-points, cell with vacuum): 16 s (3 steps) and 21 s (5 steps) on 4 vCPUs (Intel Xeon).", "r²SCAN+rVV10 single point with band energies, 4 runs (3 atoms, 49 k-points, cell with vacuum): from 6 s (bands at 12 k-points) to 20 s (bands at 53 k-points) on 4 vCPUs, summing to 45 s.", "HSE06 single point with band energies, 2 runs (128 k-points): 33 s (6 atoms, bands at 2 k-points) and 48 s (3 atoms, bands at 4 k-points, cell with vacuum) on 16 vCPUs (Intel Xeon).", "HSE06 single point (6 atoms, 128 k-points): 20 s on 16 vCPUs (Intel Xeon).", "r²SCAN+rVV10+SOC single point with band energies (3 atoms, 72 k-points, bands at 11 k-points, cell with vacuum): 26 s on 4 vCPUs (AMD EPYC).", "r²SCAN+rVV10+SOC single point with band energies (3 atoms, 72 k-points, with a search for the band edges, cell with vacuum): 20 s on 16 vCPUs (Intel Xeon).", "Together these used 48 vCPU-minutes."]}}